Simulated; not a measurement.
{"formula": "BaMn2O(PO4)2", "space_group": "C2", "property": "surface energy and band edges", "of": {"face": "(1 1 1)", "terminations": ["O, with MnO2 at 0.31 Å beneath it as cut", "O, with MnO2 at 0.26 Å and P at 0.95 Å beneath it as cut"]}, "method": {"name": "r²SCAN+U (U = 1.7 eV on Mn) on a slab", "program": "dft"}, "notes": ["The cut breaks 8.1 Ba–O (2.85 to 3.30 Å) and 4.1 Mn–O (1.96 to 2.17 Å) bonds per nm², for the two new faces together.", "The slab's two sides differ, so its energy and stress are their means, and any pair of numbers is in the order of the terminations.", "With a U, the d or f electrons at a face may have several states, and no other was sought.", "The slab is bare and stoichiometric. A learned potential (PET-OMat) chose its cut.", "The remaining notes are on the crystal's structure and ground state.", "In our tests on oxides, the gap in r²SCAN with a U missed measured ones by 0.5 eV on average, and was about as often too wide as too narrow.", "r²SCAN+U can choose the wrong magnetic order, or give one to a crystal that really has none."], "caution": "Some of these results are doubtful; see the notes after them.", "structure": {"cell": {"a": 8.942, "b": 4.941, "c": 8.478, "beta": 94.84}, "sites": [["Ba", "2a", 0, 0, 0], ["Mn", "4c", 0.1456, 0.4986, 0.6187], ["P", "4c", 0.1659, 0.4821, 0.2549], ["O", "2b", 0, 0.6779, 0.5], ["O", "4c", 0.0061, 0.4435, 0.7853], ["O", "4c", 0.2126, 0.3465, 0.4185], ["O", "4c", 0.2009, 0.787, 0.2568], ["O", "4c", 0.2527, 0.8309, 0.8671]], "relaxed_in": "r²SCAN+U (U = 1.7 eV on Mn)", "starting_structure": "a calculated one from the Materials Project", "slab": {"atoms": 70, "thickness_A": 18.9, "surface_cell": {"a": 5.11, "b": 9.81, "gamma": 79.6}}}, "values": {"mean_surface_energy_J_per_m2": null, "ionisation_energy_eV": null, "electron_affinity_eV": null}, "ground_state": {"method": "r²SCAN+U", "program": "dft", "energy_above_hull_meV_per_atom": 30, "magnetic_order": "ferromagnetic", "kind_of_order_is_decided_in_this_method": false}, "notes_on_the_results": {"notes": ["As cut, the slab has an electric field inside, from a polar cut or from charge that passes between its sides, and it wasn't relaxed. Another termination of this face needn't have one. Such a field tilts a slab's levels, and makes its energy depend on its thickness. So its figures are unreliable, and none is given as a value.", "The remaining notes are on the crystal's structure and ground state.", "The magnetic order is undecided, since the lowest states are too close to rank with confidence."], "on_the_method": {"known_error": "None applies, since it gives no value."}}, "run_times": {"this_property": ["The learned potential PET-OMat, first guess at the structure, which DFT may not use (14 atoms): 12 s on 4 vCPUs (AMD EPYC).", "The learned potential PET-OMat, screening and relaxations of candidate slabs, 4 runs (at most 96 atoms): from 98 s (1 face) to 8.7 min (14 faces) on 16 vCPUs, summing to 18 min.", "r²SCAN+U relaxation in a fixed cell, 7 runs (spin-polarised): from 23 s (14 atoms, 80 k-points, 6 steps) to 3.8 min (84 atoms, 4 k-points, cell with vacuum, 8 steps) on 16 vCPUs (AMD EPYC), summing to 12 min.", "r²SCAN+U single point, 4 runs (14 atoms, spin-polarised): from 35 s (80 k-points) to 46 s (72 k-points) on 4 vCPUs (AMD EPYC), summing to 2.7 min.", "r²SCAN+U single point, 16 runs (spin-polarised): from 25 s (14 atoms, 162 k-points) to 23 min (84 atoms, 55 k-points, cell with vacuum) on 16 vCPUs (AMD EPYC), summing to 64 min.", "r²SCAN+U single point with band energies (84 atoms, 18 k-points, bands at 22 k-points, spin-polarised, cell with vacuum): 5.1 min on 16 vCPUs (AMD EPYC).", "r²SCAN+U single point with band energies (14 atoms, 50 k-points, bands at 1 k-point, spin-polarised): 18 s on 4 vCPUs (AMD EPYC).", "HSE06 single point with band energies (14 atoms, 50 k-points, bands at 4 k-points, spin-polarised): 40 s on 16 vCPUs (AMD EPYC).", "HSE06 single point, unfinished (56 atoms, 8 k-points, spin-polarised, cell with vacuum): 13 h on 16 vCPUs (AMD EPYC).", "Together these used 227 vCPU-hours.", "These runs were for 6 cuts of its faces together."]}}